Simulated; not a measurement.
{"formula": "Ag2BiZnF8", "space_group": "P2/m", "property": "Bader charges", "method": {"name": "r²SCAN, with Bader's analysis of the density", "program": "our DFT code", "known_error": "In our tests on over 100 crystals, our DFT code's and VASP's mean charges of an element differed by 0.01 e in the median, and by about 0.3 e at most, in perchlorates, where our DFT code's match a calculation with all the electrons."}, "notes": ["Sites are numbered by element in the order of the structure's list, and are given only where an element's atoms differ by 0.05 e or more.", "A Bader charge is not an oxidation state: in a salt it's usually smaller, and in an alloy it also counts how the atoms share the space.", "Our own script averages the atoms' charges, and gives any maximum of the density on a bond between two like atoms of a non-metal or metalloid to those atoms.", "The values leave out spin–orbit coupling.", "The remaining notes are on the crystal's structure and ground state.", "r²SCAN can choose the wrong magnetic order, or give one to a crystal that really has none."], "caution": "The crystal's structure or ground state is in some doubt; see the notes after the results.", "values": {"mean_charges_e": {"Ag": 1.07, "Bi": 2.25, "Zn": 1.53, "F": -0.74}, "charges_of_unlike_sites_e": {"F1": -0.73, "F2": -0.7, "F3": -0.76}, "mean_basin_volumes_Å3": {"Ag": 16.8, "Bi": 17.3, "Zn": 9.0, "F": 13.6}}, "structure": {"cell": {"a": 4.47, "b": 7.002, "c": 5.442, "beta": 96.62}, "sites": [["Ag", "2i", 0, 0.2665, 0], ["Bi", "1g", 0.5, 0, 0.5], ["Zn", "1h", 0.5, 0.5, 0.5], ["F", "2m", 0.0495, 0, 0.2465], ["F", "2n", 0.1122, 0.5, 0.275], ["F", "4o", 0.4127, 0.2672, 0.7218]], "relaxed_in": "r²SCAN", "starting_structure": "a calculated one from the Alexandria database"}, "ground_state": {"method": "r²SCAN", "program": "our DFT code", "energy_above_hull_meV_per_atom": 78, "magnetic_order": "ferromagnetic", "kind_of_order_is_decided_in_this_method": false}, "notes_on_the_results": {"notes": ["The remaining notes are on the crystal's structure and ground state.", "The magnetic order is undecided, since the lowest states are too close to rank with confidence.", "The gap depends on the order: in r²SCAN and on the same k-points, another state, with opposed spins and no net moment, has a gap that is 0.10 eV wider.", "Without a U, the gap in r²SCAN of a compound with moments on an open d shell can be several times too narrow."]}, "run_times": {"this_property": ["Our DFT code, r²SCAN single point with Bader charges (12 atoms, 216 k-points, spin-polarised): 23 s on 16 vCPUs (AMD EPYC)."]}}